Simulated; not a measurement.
{"formula": "TaN", "space_group": "P-62m", "property": "surface energy and work function", "of": {"face": "(1 1 -2 0)", "terminations": ["2 N, with N at 0.46 Å beneath it as cut", "3 Ta, with N at 0.56 Å beneath it as cut"]}, "method": {"name": "r²SCAN on a slab", "program": "dft", "known_error": "In our r²SCAN tests, work functions were 0.2 eV too low on average and up to 0.7 (37 faces of 16 crystals), and five elements' mean surface energies within 21% of measurement; compounds' are untested."}, "notes": ["The surface stress is rough: in our test on one face of a metal, it went from 0.8 to 1.9 N/m with the mesh and the thickness.", "The cut breaks 38.2 Ta–Ta (3.00 to 3.34 Å) and 19.1 Ta–N (2.04 to 2.16 Å) bonds per nm², for the two new faces together.", "The slab's two sides differ, so its energy and stress are their means, and any pair of numbers is in the order of the terminations.", "The slab is bare and stoichiometric. A learned potential (PET-OMat) chose its cut and starting positions, from which r²SCAN relaxed it, with its middle held. A reconstruction may have been missed, and no other thickness was tried.", "The values leave out spin–orbit coupling."], "structure": {"cell": {"a": 5.2, "c": 2.91}, "sites": [["Ta", "1a", 0, 0, 0], ["Ta", "2d", "1/3", "2/3", 0.5], ["N", "3f", 0.3925, 0, 0]], "relaxed_in": "r²SCAN", "starting_structure": "a measured one from the Crystallography Open Database", "slab": {"atoms": 30, "thickness_A": 13.0, "surface_cell": {"a": 2.91, "b": 9.01, "gamma": 90.0}}}, "values": {"mean_surface_energy_J_per_m2": 2.9, "work_function_eV": [5.76, 4.31], "mean_tensile_surface_stress_averaged_over_directions_N_per_m": 2.8, "outer_atoms_move_out_from_slab_middle_A": [{"N": -0.12}, {"Ta": {"least": -0.18, "greatest": 0.04}}]}, "measured": ["Measured on TaN (phase not stated): work function 4.3 eV (film, approximate, gate metal)."], "ground_state": {"method": "r²SCAN", "program": "dft", "energy_above_hull_meV_per_atom": 0, "magnetic_order": "none"}, "run_times": {"this_property": ["The learned potential PET-OMat, first guess at the structure, which DFT may not use (6 atoms): 11 s on 4 vCPUs (AMD EPYC).", "The learned potential PET-OMat, screening and relaxations of candidate slabs, 3 runs (at most 112 atoms): from 31 s (1 face) to 3.0 min (11 faces) on 16 vCPUs (Intel Xeon), summing to 4.7 min.", "r²SCAN relaxation in a fixed cell, 4 runs (cell with vacuum): from 1.9 min (18 atoms, 91 k-points, 7 steps) to 6.2 min (36 atoms, 52 k-points, 5 steps) on 16 vCPUs (AMD EPYC), summing to 16 min.", "r²SCAN single point, 5 runs: from 25 s (18 atoms, 209 k-points, cell with vacuum) to 2.3 min (36 atoms, 114 k-points, cell with vacuum) on 16 vCPUs (AMD EPYC), summing to 4.5 min.", "r²SCAN single point, 3 runs (6 atoms): from 80 s (2,850 k-points) to 90 s (3,267 k-points) on 4 vCPUs (Intel Xeon), summing to 4.2 min.", "Together these used 7.0 vCPU-hours.", "These runs were for 4 cuts of its faces together."]}}